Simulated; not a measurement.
{"formula": "Cu3Au2Ga", "space_group": "Cmmm", "property": "electric field gradients and quadrupole couplings", "method": {"name": "r²SCAN", "program": "dft", "known_error": "These runs use's own PAW data, which differ from the ground state's."}, "notes": ["The gradients are for atoms at rest. Vzz is the tensor's principal value of largest size. A coupling is the size of eQVzz/h, for the isotope's tabulated quadrupole moment Q (Stone, IAEA, INDC(NDS)-0833, 2021). A site's number counts its element's sites in the structure's order.", "Spin–orbit coupling is left out, which can move the gradients at and beside Au. In our tests it moved some heavy elements' by next to nothing, and Bi's in Bi₂Se₃ by over half."], "caution": "Some of these results are doubtful; see the notes after them.", "structure": {"cell": {"a": 4.08, "b": 12.332, "c": 6.723}, "sites": [["Cu", "4k", 0, 0, 0.2518], ["Cu", "8n", 0, 0.3251, 0.2676], ["Au", "2b", 0.5, 0, 0], ["Au", "2c", 0.5, 0, 0.5], ["Au", "4i", 0, 0.1659, 0], ["Ga", "4j", 0, 0.1591, 0.5]], "relaxed_in": "r²SCAN", "starting_structure": "a calculated one from the Alexandria database"}, "values": {"sites": {"Cu1": {"Vzz_1e21_V_per_m2": 1.87, "asymmetry": 0.86, "isotope": "63Cu", "quadrupole_coupling_size_MHz": 9.94, "highest_NQR_line_MHz": 5.55}, "Cu2": {"Vzz_1e21_V_per_m2": -1.98, "asymmetry": 0.33, "isotope": "63Cu", "quadrupole_coupling_size_MHz": 10.6, "highest_NQR_line_MHz": 5.37}, "Au1": {"Vzz_1e21_V_per_m2": -7.57, "asymmetry": 0.87, "Vzz_axis": "along a", "isotope": "197Au", "quadrupole_coupling_size_MHz": 100, "highest_NQR_line_MHz": 56.1}, "Au2": {"Vzz_1e21_V_per_m2": -1.33, "asymmetry": 0.16, "Vzz_axis": "along b", "isotope": "197Au", "quadrupole_coupling_size_MHz": 17.6, "highest_NQR_line_MHz": 8.81}, "Au3": {"Vzz_1e21_V_per_m2": 5.71, "asymmetry": 0.75, "Vzz_axis": "along c", "isotope": "197Au", "quadrupole_coupling_size_MHz": 75.5, "highest_NQR_line_MHz": 41.1}, "Ga": {"Vzz_1e21_V_per_m2": 0.29, "asymmetry": 0.44, "isotope": "69Ga", "quadrupole_coupling_size_MHz": 1.18, "highest_NQR_line_MHz": 0.611}}}, "ground_state": {"method": "r²SCAN", "program": "dft", "energy_above_hull_meV_per_atom": 35, "magnetic_order": "none"}, "notes_on_the_results": {"notes": ["At Au2, a coarser mesh of k-points changes the gradient by 19%.", "At Au3, a coarser mesh of k-points changes the gradient by 6%.", "By Löwdin's projections in the DFT code, Au1's d orbitals hold 9.76 electrons, and dxy + dx²−y² − (dxz + dyz)/2 − dz² is +0.01, with z along the axis of Vzz; Au2's d orbitals hold 9.68 electrons, and dxy + dx²−y² − (dxz + dyz)/2 − dz² is +0.03, with z along the axis of Vzz; Au3's d orbitals hold 9.75 electrons, and dxy + dx²−y² − (dxz + dyz)/2 − dz² is +0.01, with z along the axis of Vzz. These counts move charge from anions to cations, so they compare only between sites with like neighbours, and to about 0.03 electron. A positive imbalance makes Vzz more positive, but uneven p orbitals, which aren't counted, often outweigh it.", "The gradient at Au1, Au2 and Au3 is less sure than the known error says. Those of linear gold(I) were 11 to 38% too small, and those of square-planar gold(III) up to 1.9 mm/s off, most of all where the measured one is near zero.", "At Cu1, Cu2 and Ga, a coarser mesh of k-points may change the gradient by up to a quarter, or by 0.04 × 10²¹ V/m² where it is small.", "Where the asymmetry is near 1, Vzz's sign and axis say little.", "The remaining notes are on the crystal's structure and ground state.", "The crystal's relaxation began in space group C2/m with 12 atoms in the primitive cell, and ended within 0.03 Å of the higher symmetry of space group Cmmm."]}, "run_times": {"this_property": ["r²SCAN single point with electric field gradients (12 atoms, 1,120 k-points): 58 s on 4 vCPUs (Intel Xeon).", "r²SCAN single point with electric field gradients on a coarser k-mesh as a check (12 atoms, 480 k-points): 42 s on 4 vCPUs (Intel Xeon).", "r²SCAN single point (12 atoms, 480 k-points): 1.7 min on 4 vCPUs (Intel Xeon).", "Together these used 14 vCPU-minutes."]}}